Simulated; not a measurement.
{"formula": "CaBi2", "space_group": "Cmcm", "property": "relaxed structure and ground state", "method": {"name": "LAK", "program": "VASP 6.6.1", "in_general": "The crystal is relaxed with density functional theory in VASP, a plane-wave PAW code, using LAK, a meta-GGA functional, with spin. DFT starts from a learned potential's guess (PET-MAD or PET-OMat) where that lies near the starting structure, and from the starting structure too where the guess goes far. A few collinear magnetic orders are tried wherever a moment survives, and the relaxation keeps the starting symmetry unless such an order lowers it. All this is at 0 K, for perfectly ordered crystals, without zero-point energy, spin–orbit coupling, a Hubbard U or long-range dispersion forces. VASP gives the energies, forces and stresses, and our own optimiser moves the atoms and the cell, with the stress corrected for the finite cutoff."}, "values": {"volume_Å3_per_atom": 33.26, "density_g_per_cm3": 7.62, "formation_energy_eV_per_atom": -0.442, "band_gap_eV": 0.0, "magnetic_order": "none"}, "structure": {"cell": {"a": 4.838, "b": 17.708, "c": 4.658}, "sites": [["Ca", "4c", 0, 0.0999, 0.25], ["Bi", "4c", 0, 0.4371, 0.25], ["Bi", "4c", 0, 0.7407, 0.25]], "relaxed_in": "LAK", "starting_structure": "a measured one from the Crystallography Open Database", "before_relaxation": {"space_group": "Cmcm", "cell": {"a": 4.697, "b": 17.069, "c": 4.613}, "sites": [["Ca", "4c", 0, 0.0974, 0.25], ["Bi", "4c", 0, 0.4342, 0.25], ["Bi", "4c", 0, 0.7449, 0.25]]}}, "measured": ["Measured at an unlisted temperature: a = 4.697 Å, b = 17.069 Å and c = 4.613 Å (Winiarski et al., Physical Chemistry Chemical Physics, 2016; COD 7226121). The relaxed volume is 7.9% larger. In the measured cell, the relaxed fractional coordinates put every atom within 0.08 Å of its measured place."], "notes_on_the_results": {"notes": ["Relaxed CaBi₂: space group Cmcm, 6 atoms in the primitive cell, 33.26 Å³ per atom, 7.62 g/cm³", "Neighbours: Ca has 10 Bi at 3.42 to 3.76 Å. Bi1 has 2 Bi at 3.22 Å and 6 Ca (4 at 3.42 and 2 at 3.76 Å). Bi2 has 4 Bi at 3.37 Å and 4 Ca (2 at 3.47 and 2 at 3.66 Å).", "Formation energy: −0.442 eV per atom, from fcc Ca (space group Fm-3m) and rhombohedral Bi (space group R-3m).", "Magnetism: no moments survive from a start with parallel spins.", "Band gap (LAK): none, so it is a metal. The density of states at the Fermi level, averaged over about 0.1 eV, is 0.30 per eV per atom."]}, "run_times": {"this_calculation": ["VASP, LAK single point (6 atoms, 32 k-points, spin-polarised, light settings): 1.8 min on 4 vCPUs (Intel Xeon).", "VASP, LAK single point (6 atoms, 280 k-points): 1.9 min on 16 vCPUs (Intel Xeon).", "The learned potential PET-OMat, finite-difference Hessian to precondition DFT's relaxation, 2 runs (6 atoms): 8 to 12 s each on 4 vCPUs.", "VASP, LAK relaxation, 2 runs (6 atoms): 4.6 min (120 k-points, 5 steps) and 5.1 min (280 k-points, 4 steps) on 16 vCPUs (Intel Xeon).", "VASP, LAK single point with band energies (6 atoms, 280 k-points, bands at 102 k-points): 3.5 min on 16 vCPUs (AMD EPYC).", "Together these used 4.2 vCPU-hours."]}}